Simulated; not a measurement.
{"formula": "K2Ag4S3", "space_group": "C2/m", "property": "point defect", "of": {"defect": "Ag vacancy", "site": ["Ag", "4i", 0.4868, 0, 0.6223]}, "method": {"name": "r²SCAN supercell at one k-point, searched from several starting structures in PBEsol, corrected for its size, and set against HSE06's band edges", "program": "VASP 6.6.1, with our DFT code for the band edges and the permittivity, and pydefect 0.10.1 for the correction"}, "notes": ["Only the nearest neighbours are listed, so longer bonds may be left out.", "The remaining notes are on the crystal's structure and ground state.", "r²SCAN puts Cu's and Ag's filled d levels too high, so such a compound's gap is typically 0.6 to 1.1 eV too narrow, and can close."], "values": {"host_band_gap_eV": 0.88, "stable_charges": [0, -1], "transition_levels": [{"charges": "0/-1", "above_valence_band_eV": 0.03, "below_conduction_band_eV": 0.85, "kind": "shallow acceptor"}], "formation_energy_with_fermi_level_at_valence_band_top_eV": {"0": 0.37, "-1": 0.4}, "formation_energy_with_fermi_level_in_mid_gap_eV": -0.04, "growth_for_these_energies": {"favours_the_defect": "most", "chemical_potentials_from_elements_at_0_K_eV": {"Ag": -0.18}, "in_equilibrium_with": ["solid K₂S₃ from the Materials Project"]}, "opposite_growth": {"chemical_potentials_from_elements_at_0_K_eV": {"Ag": 0.0}, "in_equilibrium_with": ["elemental Ag"], "adds_to_formation_energy_eV": 0.18}}, "structure": {"cell": {"a": 17.573, "b": 4.265, "c": 11.586, "beta": 108.25}, "sites": [["K", "4i", 0.1679, 0, 0.3404], ["K", "4i", 0.3134, 0, 0.1587], ["Ag", "4i", 0.092, 0, 0.0111], ["Ag", "4i", 0.0888, 0, 0.5848], ["Ag", "4i", 0.4777, 0, 0.8677], ["Ag", "4i", 0.4868, 0, 0.6223], ["S", "4i", 0.0332, 0, 0.7753], ["S", "4i", 0.3378, 0, 0.886], ["S", "4i", 0.354, 0, 0.4595]], "relaxed_in": "r²SCAN", "starting_structure": "a measured one from the Crystallography Open Database"}, "ground_state": {"method": "r²SCAN", "program": "our DFT code", "energy_above_hull_meV_per_atom": 0, "magnetic_order": "none"}, "notes_on_the_results": {"notes": ["Charges from +1 to −1 were calculated, in a supercell of 54 atoms whose images lie 10.9 Å apart. There, at one mean-value k-point, away from Γ, VASP relaxed 14 defect structures with PBEsol, and then, with r²SCAN, the best at each charge that the defect held. A relaxation stops, often at its first step in the second functional, once it is predicted to gain under 4 meV more in the first or 8 meV in the second, and that gain is counted. One that runs out of steps may have up to 50 meV left. The size correction (after Kumagai and Oba) uses a static permittivity of 8 to 22 by axis, from our DFT code's perturbation theory with r²SCAN. That functional gives this crystal a direct gap of only 0.38 eV, so the permittivity is a rough one, from a coarse k-mesh that avoids the points of high symmetry. Of three sites it is on the one that is lowest at a charge of −1, by 0.15 and 0.55 eV in PBEsol. Its other charges were started only there, and on another site its levels may differ. Of the four sites that Ag has, only three were calculated.", "Aligned by the mean electrostatic potential, HSE06's valence-band top lies 0.42 eV below r²SCAN's, and its conduction-band bottom 0.09 eV above r²SCAN's, whose gap is 0.37 eV with the supercell's settings. Unless it is said below, a deep level stays put while those edges move, so its depth changes by that edge's shift.", "The level (0/−1) is shallow: no deeper state of its hole was found by a search that began in PBEsol, and a hydrogen-like model with a calculated band mass of 0.39 free-electron masses binds it by roughly 0.027 eV.", "At a charge of −1, one Ag atom nearby moves 1.5 Å, to lie between two empty sites, and then has 2 S at 2.36 Å and 4 Ag at 2.81 Å.", "With the Fermi level less than 0.48 eV below the conduction-band bottom its energy is below zero, so it would form until it had pushed the Fermi level back."], "on_the_method": {"known_error": "This sort of defect wasn't checked systematically, but donors' levels deeper than 0.1 eV were 0.4 eV from measured ones on average, and anion vacancies' 0.6 eV; formation energies were 0.5 eV off for Schottky and Frenkel pairs, nearly all in halides, and a like calculation of neutral oxygen vacancies was 0.8 eV off."}}, "run_times": {"this_property": ["Our DFT code, r²SCAN single point (18 atoms, 36 k-points): 22 s on 4 vCPUs (Intel Xeon).", "Our DFT code, HSE06 single point, 2 runs (18 atoms, 60 k-points): 3.1 to 3.4 min each on 32 vCPUs (Intel Xeon).", "Our DFT code, r²SCAN single point with band energies (18 atoms, 60 k-points, bands at 4 k-points): 51 s on 4 vCPUs (Intel Xeon).", "Our DFT code, r²SCAN DFPT permittivity and Born charges with their ground state (18 atoms, 25 k-points): 9.2 min on 16 vCPUs (Intel Xeon).", "Our DFT code, r²SCAN DFPT Γ-point phonons with their ground state (18 atoms, 25 k-points): 14 min on 16 vCPUs (AMD EPYC).", "pydefect, finite-size charge corrections, 13 runs: 1 to 3 s each on 4 vCPUs (AMD EPYC), summing to 26 s.", "Its runs, timed or not, include those on the perfect crystal, and any on an element, but not those behind its hull of competing phases."]}}